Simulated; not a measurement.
{"formula": "Ba2Ge", "space_group": "Pnma", "property": "Seebeck coefficient against doping and temperature", "of": {"carriers": "electrons"}, "method": {"name": "Boltzmann equation at a constant relaxation time, on HSE06's bands with spin–orbit coupling, as our own script fitted them to its levels and r²SCAN's", "program": "The DFT code and BoltzTraP2 26.3.1", "known_error": "In our tests on 16 doped crystals with gaps under 1 eV in r²SCAN, it missed 66 measured coefficients by 20 μV/K in the median, and nine in ten by under 70. Our checks add no k-points between the lines that a note describes, so a value can occasionally be off by several times what they show, above all where many bands cross near an edge, as in a supercell."}, "notes": ["The undoped values hang on the gap, and the coefficient above all on the assumption that electrons and holes have the same relaxation time. At 300 K they hold only for a perfect crystal, since a real one's defects can outnumber so few carriers.", "Each mass is that of one parabolic band with as many electrons and the same conductivity or Seebeck coefficient. Those are of the electrons alone, and count the undoped crystal's own among them.", "The values without an axis are for grains of all orientations side by side.", "While one sign of carrier conducts, the coefficient depends on how the relaxation time changes with energy, and not on its length. The second set of values has scattering in proportion to the density of states, which in doped crystals missed measurements by more, nearly always falling short, and sometimes had the wrong sign.", "Doping only moves the Fermi level in the static crystal's bands, which is crude at 10²¹ per cm³. Phonon drag and polarons are left out, and whether the crystal can be so doped or so heated isn't calculated."], "caution": "The crystal's structure or ground state is in some doubt; see the notes after the results.", "values": {"net_doping_per_cm3": [1e+18, 1e+19, 1e+20, 1e+21], "seebeck_coefficient_microvolt_per_K": {"300 K": [-357, -173, -58, null], "600 K": [-187, -259, -114, null], "900 K": [-66, -190, -164, -86]}, "seebeck_coefficient_with_scattering_by_density_of_states_microvolt_per_K": {"300 K": [-302, -121, -19, null], "600 K": [-234, -196, -52, null], "900 K": [-135, -176, -85, 23]}, "seebeck_coefficient_by_axis_microvolt_per_K": {"a": {"300 K": [-348, -164, -50, null], "600 K": [-264, -249, -104, null], "900 K": [-116, -213, -165, -128]}, "b": {"300 K": [-355, -172, -55, null], "600 K": [-126, -252, -108, null], "900 K": [-16, -155, -151, -54]}, "c": {"300 K": [-380, -197, -73, null], "600 K": [-242, -291, -136, null], "900 K": [null, -236, -185, null]}}, "conductivity_over_relaxation_time_1e18_per_ohm_m_s": {"300 K": [0.08, 0.76, 5.5, null], "600 K": [0.14, 0.65, 5.2, null], "900 K": [0.65, 0.87, 4.8, 29]}, "conductivity_over_relaxation_time_by_axis_1e18_per_ohm_m_s": {"a": {"300 K": [0.083, 0.76, 4.7, null], "600 K": [0.12, 0.61, 4.4, null], "900 K": [0.51, 0.73, 4.0, 29]}, "b": {"300 K": [0.12, 1.1, 7.8, null], "600 K": [0.22, 0.94, 7.3, null], "900 K": [1.0, 1.3, 6.5, 30]}, "c": {"300 K": [0.039, 0.4, 4.1, null], "600 K": [0.082, 0.41, 4.1, null], "900 K": [0.43, 0.6, 3.9, 27]}}, "undoped_seebeck_coefficient_microvolt_per_K": {"300 K": -64, "600 K": -25, "900 K": -45}, "undoped_seebeck_coefficient_with_scattering_by_density_of_states_microvolt_per_K": {"300 K": -299, "600 K": -147, "900 K": -125}, "undoped_seebeck_coefficient_by_axis_microvolt_per_K": {"a": {"300 K": -347, "600 K": -150, "900 K": -98}, "b": {"300 K": 77, "600 K": 49, "900 K": 5}, "c": {"300 K": -125, "600 K": null, "900 K": null}}, "undoped_conductivity_over_relaxation_time_1e18_per_ohm_m_s": {"300 K": 0.0018, "600 K": 0.12, "900 K": 0.64}, "undoped_conductivity_over_relaxation_time_by_axis_1e18_per_ohm_m_s": {"a": {"300 K": 0.0014, "600 K": 0.091, "900 K": 0.5}, "b": {"300 K": 0.0032, "600 K": 0.2, "900 K": 1.0}, "c": {"300 K": 0.00082, "600 K": 0.067, "900 K": 0.42}}, "undoped_carriers_of_each_sign_per_cm3": {"300 K": 1.3e+16, "600 K": 1e+18, "900 K": 7.1e+18}, "fermi_level_above_the_conduction_band_bottom_eV": {"300 K": [-0.04, 0.03, 0.18, null], "600 K": [-0.12, -0.02, 0.16, null], "900 K": [-0.12, -0.07, 0.12, 0.47]}, "conductivity_mass_in_electron_masses": {"300 K": [0.35, 0.37, 0.51, null], "600 K": [0.43, 0.44, 0.54, null], "900 K": [0.51, 0.52, 0.59, 0.98]}, "seebeck_mass_in_electron_masses": {"300 K": [0.35, 0.35, 0.43, null], "600 K": [0.38, 0.39, 0.46, null], "900 K": [0.45, 0.45, 0.51, 1.0]}, "highest_power_factor_over_relaxation_time_1e10_W_per_m_K2_s": {"300 K": 2.4, "600 K": 10, "900 K": 21}, "doping_at_that_power_factor_per_cm3": {"300 K": 2e+19, "600 K": 9e+20, "900 K": 1e+21}, "seebeck_coefficient_at_that_power_factor_microvolt_per_K": {"300 K": -140, "600 K": -60, "900 K": -86}, "with_a_coefficient_of_at_least_100_microvolt_per_K": {"highest_power_factor_over_relaxation_time_1e10_W_per_m_K2_s": {"600 K": null, "900 K": 17}, "doping_at_that_power_factor_per_cm3": {"600 K": null, "900 K": 5e+20}, "seebeck_coefficient_at_that_power_factor_microvolt_per_K": {"600 K": null, "900 K": -100}}, "gap_of_these_bands_eV": 0.33}, "structure": {"cell": {"a": 8.485, "b": 5.443, "c": 10.143}, "sites": [["Ba", "4c", 0.0173, 0.25, 0.1716], ["Ba", "4c", 0.1466, 0.25, 0.5846], ["Ge", "4c", 0.2491, 0.25, 0.9017]], "relaxed_in": "r²SCAN", "starting_structure": "a measured one from the Crystallography Open Database"}, "ground_state": {"method": "r²SCAN", "program": "dft", "energy_above_hull_meV_per_atom": 0, "magnetic_order": "none"}, "notes_on_the_results": {"notes": ["The bands are r²SCAN's, corrected by a fit to HSE06's own levels at 48 k-points. Near the edges the fit misses a point that is left out of it by about 8 meV, on average.", "The bands have a gap of 0.33 eV, against a gap of 0.19 eV in r²SCAN with spin–orbit coupling. HSE06 was made self-consistent on a thin k-mesh, which can widen a narrow gap by about 0.05 eV.", "Within 0.3 eV of their bottom, the conduction bands have minima at Γ (one valley).", "The sums count the calculated bands' states within 1.2 eV of the band edges, with BoltzTraP2's limit on the Fermi function's argument (fd._FD_XMAX) set to 60. For the second set, our script finds the mean squared velocity at each energy in bins of 0.005 meV, on up to eight randomly shifted k-meshes.", "BoltzTraP2 interpolated the bands from 254 k-points that symmetry leaves distinct, and misses further points near the edges by about 2 meV. The crystal's lattice planes lie up to 10.1 Å apart, so each k-point near a band edge was put on a line of 12 across the zone, at right angles to those planes. As a check, the sums were repeated with lines of half as many, and with a Fourier series that is smoother from one line to the next, each time with other random shifts. That changes the given tables of Seebeck coefficients and conductivities by 4% or less, with a coefficient's size taken as at least 86 μV/K and at most 500. Any that it changes by over 5%, or doesn't give, is null, as is an axis's coefficient wherever its conductivity is. So is any mass or power factor that rests on one, or itself changes by over 10%, or whose best doping isn't settled.", "The undoped crystal's own electrons and holes change the coefficient by 10 μV/K or more up to 10¹⁸ per cm³ at 600 K and up to 10¹⁹ at 900 K, and the second set's often at heavier doping and lower temperature too. Those values hang on the gap, and on giving electrons and holes the same relaxation time.", "A Seebeck coefficient is also null where the Fermi level would lie over 0.5 eV beyond the gap, which wasn't calculated.", "The highest power factor is sought among the dopings of 10¹⁷ to 10²¹ per cm³ that give the coefficient the carriers' own sign, and leave the Fermi level within 0.5 eV of the gap. At 600 and 900 K it is still rising at one of those limits. At 600 and 900 K its coefficient is under 100 μV/K in size, so the carriers' own conduction of heat would leave a poor thermoelectric.", "The remaining notes are on the crystal's structure and ground state.", "In r²SCAN, a gap as narrow as this crystal's is often half the real one, or less."]}, "run_times": {"this_property": ["r²SCAN+SOC single point with band energies, 7 runs (12 atoms, 54 k-points): from 17 s (bands at 4 k-points) to 2.5 min (bands at 83 k-points) on 16 vCPUs, summing to 6.1 min.", "Gaussian-process model of a hybrid's correction to the bands, 4 runs: 1 to 2 s each on 4 vCPUs (AMD EPYC), summing to 7 s.", "HSE06+SOC single point with band energies, 4 runs (12 atoms, 12 k-points, light settings): from 2.0 min (bands at 9 k-points) to 2.9 min (bands at 12 k-points) on 32 vCPUs (AMD EPYC), summing to 9.8 min.", "BoltzTraP2, band interpolation and Boltzmann transport, 3 runs (12 atoms): from 12 s (16 bands, 169 irreducible k-points) to 14 s (17 bands, 254 irreducible k-points) on 4 vCPUs (AMD EPYC), summing to 40 s.", "BoltzTraP2, band interpolation and search for valleys (12 atoms, 17 bands, 94 irreducible k-points): 2 s on 4 vCPUs (AMD EPYC).", "Together these used 6.9 vCPU-hours."]}}